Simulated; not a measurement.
{"formula": "ZnMnN", "space_group": "Cm", "property": "plasma frequency and Fermi velocity", "method": {"name": "r²SCAN", "program": "The DFT code and BoltzTraP2 26.3.1", "known_error": "In our tests on 28 metals, its plasma frequencies missed the measured ones by 13% in the median and were mostly too high, most of all in the magnets Fe and FeSn, at 1.7 and 2.6 times the measured."}, "notes": ["BoltzTraP2 interpolated the bands from 861 irreducible k-points. The sums over the Fermi surface are at 300 K, without spin–orbit coupling. The plasma frequency is Drude's, unscreened. All electrons are taken to have one mean free path λ, which isn't calculated. Correlations that make electrons heavier are left out.", "These are the figures of the magnetic order that is given, and can change much with that order.", "The remaining notes are on the crystal's structure and ground state.", "r²SCAN can give a metal moments that are too large, or that the real one lacks, and can choose the wrong order."], "values": {"plasma_frequency_eV": 3.23, "rms_fermi_velocity_1e5_m_per_s": 3.56, "resistivity_times_mean_free_path_1e-16_ohm_m2": 17.8, "lowest_plasma_frequency_eV": 2.02, "highest_plasma_frequency_eV": 3.78, "resistivity_times_mean_free_path_along_best_axis_1e-16_ohm_m2": 13.4, "resistivity_times_mean_free_path_along_worst_axis_1e-16_ohm_m2": 41.5}, "structure": {"cell": {"a": 4.97, "b": 2.889, "c": 5.18, "beta": 107.55}, "sites": [["Zn", "2a", 0, 0, 0], ["Mn", "2a", 0.4669, 0, 0.4251], ["N", "2a", 0.8639, 0, 0.6061]], "relaxed_in": "r²SCAN", "starting_structure": "a calculated one from the Alexandria database"}, "ground_state": {"method": "r²SCAN", "program": "dft", "energy_above_hull_meV_per_atom": 132, "magnetic_order": "antiferromagnetic"}, "notes_on_the_results": {"notes": ["The plasma frequency is 3.78 eV along b, 3.59 at 11° from a and 2.02 at 11° from the normal to the ab plane, with a root mean square of 3.23. On their own k-mesh, these sums have 0.37 states per eV and atom at the Fermi level.", "The resistivity times λ is 13.4 × 10⁻¹⁶ Ω m² along b, 14.3 at 10° from a and 41.5 at 10° from the normal to the ab plane, with a harmonic mean of 17.8.", "The remaining notes are on the crystal's structure and ground state.", "The crystal's relaxation began in space group P3m1 with 3 atoms in the primitive cell, and didn't keep that symmetry."]}, "run_times": {"this_property": ["r²SCAN single point with band energies, 3 runs (6 atoms, 1,250 k-points, spin-polarised): from 20 s (bands at 282 k-points) to 27 s (bands at 861 k-points) on 16 vCPUs (Intel Xeon), summing to 68 s.", "BoltzTraP2, band interpolation and Boltzmann transport, 2 runs (6 atoms, 4 bands): 4 s (282 irreducible k-points) and 6 s (861 irreducible k-points) on 4 vCPUs (Intel Xeon).", "Together these used 19 vCPU-minutes."]}}